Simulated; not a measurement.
{"formula": "Ba3Rh2WO9", "space_group": "P6_3/mmc", "property": "relaxed structure and formation energy", "method": {"name": "r²SCAN", "program": "dft", "known_error": "On oxides and halides in our tests, it missed measured formation enthalpies by 0.07 eV per atom and volumes by 1% on average. Its competing phases and elements may have used any of our builds. Put on one zero, their energies agreed within 0.13 meV per atom in nine of ten, but about one magnetic run in fifty ended in another state."}, "notes": ["A learned potential took the relaxation's first steps, and DFT finished it. No distortion of lower symmetry was looked for, except any that an order of spins or orbitals brings, so the crystal may be unstable against one.", "The values with spin–orbit coupling rest on a further run, with no atom moved. All the others leave it out.", "The hull is built from a list of measured and predicted phases of these elements, in the same method. Most of those were relaxed by a learned potential and then loosely by DFT, which in a few left the potential's cell as it was.", "In our tests the cohesive energies of 22 transition metals missed by 0.4 eV per atom on average, and a compound carries its elements' errors in proportion.", "A label such as Ba1 counts that element's sites, in the structure's order.", "The formation energy is relative to bcc Ba, fcc Rh, bcc W and O₂ molecules.", "Our list of phases has no other structure of this formula, so none was compared.", "In our tests on compounds of Rh, Ir, Pd, Pt or Au with oxygen or a halogen, the gap in r²SCAN was typically 30 to 50% narrower than HSE06's, which may itself be too wide."], "values": {"formation_energy_eV_per_atom": -2.348, "energy_above_hull_meV_per_atom": 0, "cohesive_energy_eV_per_atom": 5.72, "band_gap_eV": 1.83, "gap_is_direct": true, "least_direct_gap_eV": 1.83, "density_g_per_cm3": 7.7, "volume_Å3_per_atom": 13.59, "magnetic_order": "none", "formation_energy_with_spin_orbit_eV_per_atom": -2.346, "band_gap_with_spin_orbit_eV": 1.78, "least_direct_gap_with_spin_orbit_eV": 1.78, "dimensions_of_bonding": 3, "is_polar": false, "nearest_neighbours_Å": {"W–O": 1.92, "Rh–O": 2.02, "Ba–O": 2.82}, "neighbours": {"Ba1": "12 O (6 at 2.87 and 6 at 2.94 Å) [BaO₁₂ anticuboctahedron]", "Ba2": "12 O (3 at 2.82, 6 at 2.88 and 3 at 3.05 Å) [BaO₁₂ cuboctahedron]", "Rh": "6 O (3 at 2.02 and 3 at 2.08 Å) [RhO₆ octahedron, angles 80 to 93°]", "W": "6 O at 1.92 Å [WO₆ octahedron]", "O1": "2 Rh at 2.02 Å (84° apart) and 4 Ba (2 at 2.82 and 2 at 2.87 Å)", "O2": "1 W at 1.92 Å, 1 Rh at 2.08 Å (W–O–Rh 178°) and 4 Ba (2 at 2.88, 1 at 2.94 and 1 at 3.05 Å)"}, "shortest_distances_of_other_pairs_Å": {"Rh–Rh": 2.69, "Ba–Rh": 3.41, "Ba–W": 3.59, "Ba–Ba": 3.96, "Rh–W": 4.0}, "lowest_mixture_of_other_formulas": [{"formula": "Ba2WO5", "space_group": "Pnma", "share_of_atoms": 0.533, "formation_energy_eV_per_atom": -2.951, "structure_is_from": "the Materials Project"}, {"formula": "Ba9Rh8O24", "space_group": "R-3c", "share_of_atoms": 0.243, "formation_energy_eV_per_atom": -1.952, "structure_is_from": "the Materials Project"}, {"formula": "Ba3Rh14O28", "space_group": "P-1", "share_of_atoms": 0.2, "formation_energy_eV_per_atom": -1.303, "structure_is_from": "the Materials Project"}, {"formula": "Rh", "share_of_atoms": 0.024}], "energy_above_that_mixture_meV_per_atom": -40}, "structure": {"cell": {"a": 5.728, "c": 14.348}, "sites": [["Ba", "2b", 0, 0, 0.25], ["Ba", "4f", "1/3", "2/3", 0.0986], ["Rh", "4f", "1/3", "2/3", 0.6563], ["W", "2a", 0, 0, 0], ["O", "6h", 0.5152, 0.0304, 0.25], ["O", "12k", 0.1586, 0.3172, 0.5766]], "relaxed_in": "r²SCAN", "before_relaxation": {"source": "a guess, made by putting other elements into another crystal's structure, and relaxing or resizing it with learned potentials", "space_group": "P6_3/mmc", "cell": {"a": 5.745, "c": 14.299}, "sites": [["Ba", "2b", 0, 0, 0.25], ["Ba", "4f", "1/3", "2/3", 0.0986], ["Rh", "4f", "1/3", "2/3", 0.6562], ["W", "2a", 0, 0, 0], ["O", "6h", 0.5155, 0.031, 0.25], ["O", "12k", 0.1583, 0.3166, 0.5766]]}}, "notes_on_the_results": {"notes": ["Through its 12 O, Ba1 shares faces with 6 Ba, 6 Rh and 2 W, and corners with 12 Ba. Through its 12 O, Ba2 shares faces with 7 Ba, 4 Rh and 3 W, and corners with 9 Ba and 3 Rh. Through its 6 O, Rh shares faces with 7 Ba and 1 Rh, and corners with 3 Ba and 3 W. Through its 6 O, W shares faces with 8 Ba, and corners with 6 Rh.", "The relaxed crystal is itself among the listed phases, one built by analogy with a form of Ba₃Cr₂WO₉.", "No moments survive from a start with parallel spins.", "The band gap is direct, at M."]}, "run_times": {"relaxation_and_ground_state": ["The learned potential PET-MAD, first guess at the structure, which DFT may not use (30 atoms): 14 s on 4 vCPUs (AMD EPYC).", "r²SCAN single point, 2 runs (30 atoms, 32 k-points): 17 s and 29 s (spin-polarised) on 4 vCPUs (AMD EPYC).", "r²SCAN single point (30 atoms, 147 k-points): 9 s on 16 vCPUs (AMD EPYC).", "r²SCAN relaxation (30 atoms, 32 k-points, 5 steps): 11 s on 16 vCPUs (AMD EPYC).", "r²SCAN single point with band energies, 2 runs (30 atoms, 32 k-points): 10 s (bands at 17 k-points) and 16 s (bands at 41 k-points) on 16 vCPUs (AMD EPYC).", "r²SCAN+SOC single point with band energies (30 atoms, 32 k-points, bands at 9 k-points): 21 s on 16 vCPUs (AMD EPYC).", "Together these used 22 vCPU-minutes."]}}